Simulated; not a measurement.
{"formula": "CsTiBr3", "space_group": "C2/m", "property": "surface energy and band edges", "of": {"face": "(0 1 0)", "termination": "half a plane of Br, with CsTiBr at 1.88 Å beneath it as cut"}, "method": {"name": "r²SCAN+U+rVV10 (U = 1.4 eV on Ti) on a slab", "program": "dft", "known_error": "Magnets with a gap are untested, and on ten faces of other crystals ionisation energies were on average 0.8 eV too low in r²SCAN and 0.4 eV off in HSE06, and up to 1.7 and 1.1 too low. No slab in those tests had a U."}, "notes": ["The slab was started in the crystal's magnetic order, and no other was tried at the face.", "The band edges are the crystal's own, and leave out the face's states in the gap.", "The moments are sizes, for each element's outermost atoms, however deep those lie. Each is within a sphere whose radius is about 0.4 of its atom's shortest bond, so a change in that bond at the face changes the value by that alone.", "The cut leaves half of one plane on each side, and a face that ends in a whole plane can have very different values.", "The cut breaks 18.8 Cs–Br (3.78 to 3.95 Å) bonds per nm², for the two new faces together.", "The slab is bare and stoichiometric. A learned potential (PET-OMat) chose its cut and starting positions, from which r²SCAN+U+rVV10 relaxed it, with its middle held. A reconstruction may have been missed.", "The remaining notes are on the crystal's structure and ground state.", "The crystal's structure is within 0.1 Å of space group P6_3/mmc.", "In our tests on five chlorides and bromides, the gap in r²SCAN with a U was up to 1.5 eV too narrow.", "r²SCAN+U+rVV10 can choose the wrong magnetic order, or give one to a crystal that really has none.", "With a U, an order of the d orbitals can distort a crystal far more than it really does."], "caution": "Some of these results are doubtful; see the notes after them.", "values": {"surface_energy_J_per_m2": null, "ionisation_energy_eV": 4.83, "electron_affinity_eV": 2.93, "gap_at_face_eV": 1.44, "filled_surface_states_above_valence_top_eV": 0.46, "tensile_surface_stress_averaged_over_directions_N_per_m": -0.1, "outer_atoms_move_out_from_slab_middle_A": {"Br": -0.05}, "moment_within_spheres_of_topmost_atoms_μB": {"Ti": 1.6}, "their_moment_within_spheres_in_the_crystal_μB": {"Ti": 1.62}}, "structure": {"cell": {"a": 13.143, "b": 7.563, "c": 6.491, "beta": 90.43}, "sites": [["Cs", "4i", 0.3331, 0, 0.2499], ["Ti", "2a", 0, 0, 0], ["Ti", "2c", 0, 0, 0.5], ["Br", "4i", 0.165, 0, 0.7528], ["Br", "8j", 0.0818, 0.2482, 0.2539]], "relaxed_in": "r²SCAN+U+rVV10 (U = 1.4 eV on Ti)", "starting_structure": "a measured one from the Crystallography Open Database", "slab": {"atoms": 100, "thickness_A": 18.9, "surface_cell": {"a": 6.49, "b": 26.29, "gamma": 90.4}}}, "ground_state": {"method": "r²SCAN+U+rVV10", "program": "dft", "energy_above_hull_meV_per_atom": 0, "magnetic_order": "antiferromagnetic", "kind_of_order_is_decided_in_this_method": false}, "notes_on_the_results": {"notes": ["Those differ slightly, which adds to the error of any difference between the runs, and can by itself fail a check.", "Relaxed in a learned potential, the crystal would itself distort in this face's cell. That may have lowered the surface energy by up to 0.04 J/m², so it isn't given as a value. The slab's free planes may have distorted too, so its other values are less sure.", "A calculation of the band edges in HSE06 failed.", "In the slab's middle, the orbitals that have a U started from the crystal's own filling. Near its faces they went on from a thinner slab's, which had started from that too. The free atoms were slightly shaken. Some or all of the outer Ti ions ended in another filling than the crystal's. The outer ions' other fillings weren't searched, and one may lie lower.", "Another cut of this face, which the learned potential puts about as low or lower, wasn't calculated to the end or failed a check.", "The remaining notes are on the crystal's structure and ground state.", "The crystal's relaxation began in space group P6_3/mmc with 10 atoms in the primitive cell, and didn't keep that symmetry.", "The magnetic order is undecided, since the lowest states are too close to rank with confidence.", "The gap depends on the order: in r²SCAN+U+rVV10 and on the same k-points, another state, with a net moment of 2.0 μB per formula unit, has a gap that is 0.12 eV narrower."]}, "run_times": {"this_property": ["The learned potential PET-OMat, first guess at the structure, which DFT may not use (20 atoms): 10 s on 4 vCPUs (AMD EPYC).", "The learned potential PET-OMat, screening and relaxations of candidate slabs, 4 runs (at most 96 atoms): from 56 s (1 face) to 3.9 min (12 faces) on 16 vCPUs, summing to 7.2 min.", "r²SCAN+U+rVV10 relaxation in a fixed cell, with its SCF unconverged (60 atoms, 3 k-points, spin-polarised, cell with vacuum, 2 steps): 83 min on 16 vCPUs (AMD EPYC).", "r²SCAN+U+rVV10 relaxation in a fixed cell (60 atoms, 3 k-points, spin-polarised, cell with vacuum, 7 steps): 2.1 h on 32 vCPUs (AMD EPYC).", "r²SCAN+U+rVV10 single point, 14 runs (spin-polarised): from 12 s (20 atoms, 28 k-points) to 12 min (100 atoms, 6 k-points, cell with vacuum) on 16 vCPUs (AMD EPYC), summing to 36 min.", "r²SCAN+U+rVV10 single point (60 atoms, 10 k-points, spin-polarised, cell with vacuum): 7.3 min on 32 vCPUs (AMD EPYC).", "r²SCAN+U+rVV10 relaxation in a fixed cell, 8 runs (spin-polarised): from 50 s (20 atoms, 28 k-points, 4 steps) to 20 min (60 atoms, 4 k-points, cell with vacuum, 13 steps) on 16 vCPUs (AMD EPYC), summing to 61 min.", "r²SCAN+U+rVV10 relaxation in a fixed cell (100 atoms, 3 k-points, spin-polarised, cell with vacuum, 5 steps): 4.0 min on 32 vCPUs (AMD EPYC).", "r²SCAN+U+rVV10 single point with band energies, 3 runs (spin-polarised): from 12 s (20 atoms, 16 k-points, bands at 1 k-point) to 12 min (100 atoms, 6 k-points, bands at 14 k-points, cell with vacuum) on 16 vCPUs (AMD EPYC), summing to 23 min.", "HSE06 single point with band energies, 2 runs (20 atoms, 16 k-points, bands at 6 k-points, spin-polarised): 64 to 75 s each on 32 vCPUs (AMD EPYC).", "PBEsol+U single point, 2 runs (20 atoms, 4 k-points, spin-polarised): 12 to 22 s each on 4 vCPUs (AMD EPYC).", "PBEsol+U search for the lowest filling of the orbitals (20 atoms, 4 k-points, spin-polarised, light settings): 56 s on 4 vCPUs (AMD EPYC).", "HSE06 single point, with its SCF unconverged, 4 runs (60 atoms, 2 k-points, spin-polarised, cell with vacuum): 11 to 19 min each on 32 vCPUs (AMD EPYC), summing to 60 min.", "r²SCAN+U+rVV10 single point, with its SCF unconverged (100 atoms, 6 k-points, spin-polarised, cell with vacuum): 47 min on 32 vCPUs (AMD EPYC).", "r²SCAN+U+rVV10 single point (100 atoms, 6 k-points, spin-polarised, cell with vacuum): 3.9 h on 32 vCPUs (Intel Xeon).", "Together these used 313 vCPU-hours.", "These runs were for 6 cuts of its faces together."]}}